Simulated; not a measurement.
{"formula": "Sr3CoRuO6", "space_group": "C2/c", "property": "refractive index and optical absorption", "method": {"name": "r²SCAN+U by independent particles, moved to HSE06's gap, without excitons, local fields, phonons or spin–orbit coupling", "program": "dft", "known_error": "We have no test on magnets, and in our tests on 54 other crystals with direct gaps over 1.2 eV, it missed the refractive index measured below the gap by 3% on average."}, "notes": ["The onsets share the error of HSE06's gap. In our tests on 44 magnetic insulators of 3d metals, HSE06 missed the measured gap, mostly an edge of absorption, by 0.7 eV on average, and was usually too wide.", "The remaining notes are on the crystal's structure and ground state.", "r²SCAN+U can choose the wrong magnetic order, or give one to a crystal that really has none.", "With a U, an order of the d orbitals can distort a crystal far more than it really does."], "caution": "Some of these results are doubtful; see the notes after them.", "structure": {"cell": {"a": 9.116, "b": 9.638, "c": 6.794, "beta": 92.68}, "sites": [["Sr", "4e", 0, 0.1148, 0.25], ["Sr", "8f", 0.1832, 0.4323, 0.3897], ["Co", "4e", 0, 0.7637, 0.25], ["Ru", "4c", 0.25, 0.25, 0], ["O", "8f", 0.0695, 0.3484, 0.0544], ["O", "8f", 0.1224, 0.0868, 0.9082], ["O", "8f", 0.2145, 0.3141, 0.7142]], "relaxed_in": "r²SCAN+U (U = 2.3 eV on Co)", "starting_structure": "a calculated one from the Materials Project"}, "values": {"refractive_index_at_long_wavelengths": 2.1, "electronic_permittivity": 4.41, "refractive_index_at_589_nm": 2.24, "refractive_index_at_589_nm_by_polarisation": {"at 48° from c": 2.13, "at 42° from b": 2.21, "at 35° from a": 2.38}, "birefringence_at_long_wavelengths": 0.141, "birefringence_at_589_nm": 0.25, "abbe_number": null, "onset_of_direct_absorption_at_1_per_μm_eV": 2.25, "onset_above_band_gap_eV": 0.1, "onset_of_direct_absorption_at_10_per_μm_eV": 3.85, "direct_absorption_at_589_nm_per_μm": 0, "efficiency_of_an_ideal_solar_cell_0.5_μm_thick_by_direct_absorption_percent": 15.3}, "ground_state": {"method": "r²SCAN+U", "program": "dft", "energy_above_hull_meV_per_atom": 0, "magnetic_order": "antiferromagnetic"}, "notes_on_the_results": {"notes": ["Every transition is moved up by 1.45 eV, which makes the least direct gap 2.21 eV, as in HSE06. The band gap in HSE06 is 2.15 eV, and without phonons nothing is absorbed between the two.", "The transition across r²SCAN+U's least direct gap is forbidden or nearly so: its Kane energy 2|p|²/m is under 0.01 eV. No transition at that point up to 3.0 eV higher has a mean Kane energy of 1 eV.", "Some polarisation reaches 1 per μm at 2.23 eV, and each has done so by 2.80 eV. But they don't all reach it at once until 3.79 eV.", "Up to 9 eV, the mean ε₂, smoothed, has 7 peaks, of which the lowest in energy and the most prominent are 0.84 at 2.4 eV, 1.9 at 4.8 eV, 5.4 at 7.5 eV and 4.6 at 8.6 eV.", "The mean index doesn't rise from 656 nm to 486, where it is 2.19 and 2.10, so it has no Abbe number.", "Sunlight (AM1.5G) offers 11.5 mA/cm² above the band gap of 2.15 eV, of which a film 500 nm thick on a mirror, with no reflection at its front, absorbs 9.0. With only the radiative loss of a perfect absorber with that gap, a film's efficiency would be 15.3%. That is as uncertain as the absorption near the edge.", "The shift exceeds the gap that it corrects, so the strength of the absorption near the edge is uncertain. Where that absorption is strong, the index is uncertain too, even at long wavelengths. In a magnet one shift for all transitions is crude, and those within an ion's own shell, which colour many such crystals, are missing.", "HSE06 can hold up moments and open a false gap in a compound of a 4d or 5d metal that is really a metal, as many ruthenates and molybdates are.", "The remaining notes are on the crystal's structure and ground state.", "The crystal's relaxation began in space group R-3c with 22 atoms in the primitive cell, and didn't keep that symmetry.", "The lowest calculated mixture of competing phases rests on the fitted energy of Co, with which that metal's compounds are usually off by 0.1 eV for each of its atoms, and seldom by over 0.3. Alloys and other metal-rich compounds of Co are left out in r²SCAN+U, and one of them might lower the mixture.", "The crystal has moments on Ru, which has no U, and in our tests on such compounds the gap in r²SCAN+U was typically a third of HSE06's.", "The ground state leaves out spin–orbit coupling, which is strong on Ru, and can change or remove the moments, and with them the order and any gap."]}, "run_times": {"this_property": ["HSE06 single point with band energies (44 atoms, 18 k-points, bands at 4 k-points, spin-polarised): 23 min on 32 vCPUs (Intel Xeon).", "r²SCAN+U single point with independent-particle optics, 2 runs (44 atoms, 64 k-points, spin-polarised): 4.8 min (1 k-point for the optics, 156 empty bands) and 85 min (229 empty bands) on 16 vCPUs (AMD EPYC).", "Together these used 36 vCPU-hours."]}}